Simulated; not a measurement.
{"material": "amorphous SiO₂/largely crystalline HfO₂ with an oxide layer of 50% Ra and 50% Zr", "family": "dipole layers between amorphous silica and largely crystalline hafnia", "design": {"dopant": "Zr", "codopant": "Ra", "share": 50}, "added_cations_1e14_per_cm2": {"Ra": 3.63, "Zr": 3.63}, "method": "Learned potentials made this structure. NEP89 quenched the two films, and PET-MAD relaxed them, and then, with every mass set to 25 u, melted the middle of the stack at 5000 K, held it at 3200 K for 4.5 ps, cooled it to 1400 K in 9 ps and then to 100 K, and relaxed it. r²SCAN at 500 eV (PAW, Γ point, dipole correction) then relaxed it for up to 12 steps, towards 0.12 eV/Å. Atoms tagged 0 stayed where the potentials put them, and those tagged 2 moved as one body. The undoped stacks' and crystalline oxides' values were calculated beforehand in the DFT code, with the same PAW files. A threshold shift is the vacuum step of a blank, which is the same stack with a layer of HfO₂, less this stack's.", "check_against_measurements": "This method missed its check: for six elements, differences between mean shifts were 0.32 V off, where 0.25 was allowed and predicting no change gives 0.44. That supports a large change's direction, and not its size. The other quantities are unchecked. No measured shift was compared for Ra. No measured shift was compared for Zr.", "limits": "There is no silicon channel, gate metal or fixed charge, and the layer was put at the interface by hand. The potentials have no explicit long-range electrostatics. PET-MAD's energies favour large dipoles more than r²SCAN's do, so it probably exaggerates differences between layers. The slab's free faces can set its gap. The melt's height is fixed by an assumed volume for each oxide, which the added thickness mostly repeats.", "note": "This is one small glass. Its step scatters from glass to glass by 0.6 to 1.2 V, depending on the layer, so only the mean of many is a prediction. A state's shares are as the DFT code divides it among the atoms, and another division would give other shares.", "zero_of_the_shifts": "The blank only adds HfO₂ to HfO₂, which should shift nothing, yet its vacuum step lies 0.26 ± 0.05 V from that of the stack with no layer, for an unknown cause. So the zero of these shifts is unsure by about that much, and those from the blank were mostly more negative than the measured ones.", "threshold_shift_of_all_cells_V": {"mean": -0.737, "standard_error": 0.071, "cells": 128, "mean_from_the_stack_with_no_layer": -0.472}, "r2SCAN": {"vacuum_step_hafnia_less_silica_eV": -0.31, "slab_gap_eV": 3.917, "highest_filled_state_shares": {"Si": 0.0, "O": 0.95, "Hf": 0.05, "Zr": 0.0, "Ra": 0.0}, "lowest_empty_state_shares": {"Si": 0.01, "O": 0.33, "Hf": 0.03, "Zr": 0.63, "Ra": 0.0}, "threshold_shift_V": -1.216, "largest_force_left_eV_per_angstrom": 0.087, "dopants": {"Ra": {"effective_coordination_number": 6.66, "oxygen_bond_angstrom": 2.78, "share_of_its_oxygens_on_Si": 0.38, "share_of_its_oxygens_on_Hf": 0.65}, "Zr": {"effective_coordination_number": 4.87, "oxygen_bond_angstrom": 2.054, "share_of_its_oxygens_on_Si": 0.41, "share_of_its_oxygens_on_Hf": 0.47}}, "Si_O_Si_bridges": 41, "oxygens_on_one_Si": 14, "O_O_bonds": 0}, "structure_from_the_learned_potentials": {"cell_angstrom": [10.5, 10.5, 30.0], "elements": "Si Si O O Si O Si O Si Si O O O O O O Si O O Si O O Si O O O O O Si O O O O Si O O Si Si O O Si O Si Si O O Si Si O O O O O O Si O O O O O O O Si O O Si O Si Si O O Si O O O Hf Hf O Hf Hf O Hf Hf O O O O O O Hf O O O O O O O O O Hf Hf O O O Hf Hf O O O Hf O O O O Hf O Hf O O Hf Hf O Hf Hf Hf Hf O O O O O Hf O Hf O O O O O Hf O O O Hf O Zr O O Zr Ra O O O O Zr O O O Ra O Ra Ra O Zr", "tags": "10101111000111100010000110110000000110011110001110101001110001100001000111221222111212212211122122212112111212222121112212112121112222112121112211111111111111111111", "positions_angstrom": [[1.382, 4.144, 11.764], [3.743, 7.962, 6.339], [0.102, 10.155, 12.997], [6.683, 7.696, 8.234], [9.367, 4.331, 13.598], [1.055, 7.577, 9.76], [7.327, 5.749, 18.99], [2.76, 5.651, 9.404], [7.82, 4.75, 7.392], [2.595, 2.684, 7.668], [5.491, 1.182, 6.505], [6.079, 5.212, 14.108], [3.522, 10.461, 14.903], [2.671, 3.014, 12.008], [6.262, 9.688, 10.341], [7.615, 5.301, 8.91], [2.109, 6.927, 8.648], [10.08, 1.79, 8.505], [6.332, 6.996, 10.616], [6.416, 6.373, 9.118], [4.412, 10.348, 8.467], [3.906, 3.559, 7.987], [4.159, 0.345, 6.931], [0.317, 1.57, 11.089], [6.468, 0.199, 14.34], [9.396, 4.462, 7.228], [4.982, 9.976, 17.053], [4.533, 1.295, 10.864], [6.806, 7.455, 6.622], [1.114, 6.364, 7.516], [6.284, 1.548, 9.002], [2.072, 2.208, 9.104], [2.573, 7.153, 5.487], [4.028, 4.717, 9.108], [5.128, 5.672, 8.455], [0.627, 3.878, 10.313], [10.088, 8.351, 9.735], [6.64, 1.864, 7.436], [7.368, 5.939, 6.366], [5.322, 2.994, 12.765], [10.1, 0.2, 11.544], [1.829, 5.598, 12.119], [8.021, 2.123, 15.937], [9.496, 8.738, 6.694], [3.752, 9.564, 6.039], [1.523, 3.654, 6.995], [6.478, 3.676, 13.686], [0.571, 2.354, 9.693], [4.54, 4.003, 10.474], [0.493, 5.216, 5.299], [0.198, 3.711, 12.888], [6.892, 3.44, 7.159], [6.361, 7.051, 19.026], [9.544, 8.254, 8.255], [1.056, 6.641, 5.924], [9.599, 4.102, 15.18], [0.046, 9.776, 10.295], [6.723, 2.837, 15.106], [3.296, 7.754, 7.903], [2.926, 1.389, 6.778], [8.011, 1.134, 7.039], [7.085, 8.488, 12.587], [4.253, 2.788, 11.514], [10.473, 7.84, 5.742], [5.292, 7.533, 6.006], [9.605, 1.288, 7.011], [10.063, 10.273, 6.629], [5.357, 0.423, 9.709], [0.107, 3.94, 6.291], [7.954, 8.522, 6.152], [10.096, 2.412, 5.902], [7.111, 8.418, 10.944], [0.011, 3.933, 18.888], [8.638, 8.925, 20.198], [1.856, 3.98, 22.884], [8.576, 0.479, 24.266], [7.033, 2.336, 18.713], [4.575, 7.485, 22.691], [3.329, 0.481, 24.276], [5.99, 2.23, 23.165], [5.793, 9.003, 21.064], [1.409, 9.395, 19.146], [3.415, 3.138, 17.315], [9.827, 3.983, 22.68], [0.538, 2.42, 21.018], [9.826, 0.482, 22.684], [4.625, 2.234, 24.642], [8.483, 3.012, 17.239], [4.575, 0.485, 22.688], [0.743, 5.731, 23.166], [6.393, 7.294, 15.607], [8.72, 8.519, 14.683], [5.74, 2.516, 20.787], [9.824, 7.482, 22.681], [1.856, 7.483, 22.886], [8.46, 2.508, 20.241], [9.874, 2.234, 24.64], [7.434, 9.232, 24.69], [7.433, 5.727, 24.695], [9.903, 7.425, 20.611], [5.99, 9.231, 23.168], [3.527, 7.411, 14.747], [7.173, 1.053, 16.83], [2.183, 2.231, 24.701], [2.455, 6.641, 18.164], [8.966, 0.37, 20.562], [3.046, 3.106, 19.45], [2.184, 9.232, 24.7], [0.618, 9.174, 21.031], [3.328, 7.481, 24.278], [7.105, 0.481, 22.874], [4.575, 3.988, 22.69], [1.855, 0.481, 22.887], [3.161, 8.423, 19.624], [0.743, 2.231, 23.169], [2.341, 0.6, 18.625], [4.629, 4.129, 20.499], [8.448, 5.768, 20.223], [9.875, 9.227, 24.64], [8.579, 7.478, 24.267], [9.663, 4.076, 20.692], [7.432, 2.229, 24.689], [9.979, 4.677, 17.103], [4.838, 7.412, 20.461], [0.742, 9.23, 23.169], [3.505, 8.962, 16.18], [7.106, 3.981, 22.875], [7.979, 3.651, 13.039], [5.706, 5.703, 21.144], [8.368, 5.79, 17.69], [7.102, 7.479, 22.882], [3.328, 3.981, 24.277], [9.874, 5.728, 24.637], [8.578, 3.978, 24.265], [0.425, 5.681, 21.111], [6.404, 4.384, 18.996], [4.625, 5.732, 24.652], [1.063, 5.805, 16.938], [2.182, 5.732, 24.697], [1.161, 2.165, 19.107], [4.186, 7.342, 17.257], [3.535, 5.797, 19.675], [4.627, 9.234, 24.646], [5.988, 5.729, 23.173], [3.683, 5.005, 16.914], [5.218, 1.002, 15.728], [1.425, 2.764, 17.112], [10.326, 0.476, 19.1], [4.73, 6.17, 15.632], [4.519, 0.377, 20.006], [3.849, 2.506, 15.49], [0.619, 7.463, 19.023], [1.847, 8.695, 17.182], [7.264, 0.491, 19.441], [7.525, 7.099, 13.994], [9.023, 1.323, 14.951], [8.713, 8.062, 10.62], [8.502, 0.33, 11.791], [1.075, 7.52, 13.502], [5.143, 2.193, 17.832], [1.446, 1.62, 14.519], [7.564, 8.944, 17.577], [9.118, 5.94, 13.425], [8.245, 10.276, 13.716]]}, "structure_after_r2SCAN": {"cell_angstrom": [10.5, 10.5, 30.0], "elements": "Si Si O O Si O Si O Si Si O O O O O O Si O O Si O O Si O O O O O Si O O O O Si O O Si Si O O Si O Si Si O O Si Si O O O O O O Si O O O O O O O Si O O Si O Si Si O O Si O O O Hf Hf O Hf Hf O Hf Hf O O O O O O Hf O O O O O O O O O Hf Hf O O O Hf Hf O O O Hf O O O O Hf O Hf O O Hf Hf O Hf Hf Hf Hf O O O O O Hf O Hf O O O O O Hf O O O Hf O Zr O O Zr Ra O O O O Zr O O O Ra O Ra Ra O Zr", "tags": "10101111000111100010000110110000000110011110001110101001110001100001000111221222111212212211122122212112111212222121112212112121112222112121112211111111111111111111", "positions_angstrom": [[1.325, 4.163, 11.738], [3.743, 7.962, 6.339], [0.023, 10.027, 12.91], [6.683, 7.696, 8.234], [9.274, 4.246, 13.513], [1.054, 7.578, 9.744], [7.156, 5.495, 18.828], [2.754, 5.643, 9.388], [7.82, 4.75, 7.392], [2.595, 2.684, 7.668], [5.491, 1.182, 6.505], [6.048, 5.13, 13.998], [3.404, 10.317, 14.829], [2.625, 3.041, 11.946], [6.233, 9.679, 10.316], [7.615, 5.301, 8.91], [2.109, 6.927, 8.648], [10.08, 1.79, 8.505], [6.32, 6.991, 10.606], [6.416, 6.373, 9.118], [4.412, 10.348, 8.467], [3.906, 3.559, 7.987], [4.159, 0.345, 6.931], [0.317, 1.533, 11.093], [6.388, 0.127, 14.191], [9.396, 4.462, 7.228], [4.9, 9.796, 16.926], [4.471, 1.286, 10.82], [6.806, 7.455, 6.622], [1.114, 6.364, 7.516], [6.284, 1.548, 9.002], [2.072, 2.208, 9.104], [2.573, 7.153, 5.487], [4.028, 4.717, 9.108], [5.128, 5.672, 8.455], [0.587, 3.868, 10.276], [10.089, 8.341, 9.732], [6.64, 1.864, 7.436], [7.368, 5.939, 6.366], [5.261, 2.921, 12.715], [10.056, 0.158, 11.495], [1.73, 5.62, 12.11], [7.946, 1.986, 15.822], [9.496, 8.738, 6.694], [3.752, 9.564, 6.039], [1.523, 3.654, 6.995], [6.442, 3.595, 13.601], [0.568, 2.335, 9.708], [4.543, 3.998, 10.458], [0.493, 5.216, 5.299], [0.138, 3.687, 12.826], [6.892, 3.44, 7.159], [6.186, 6.781, 18.886], [9.544, 8.254, 8.255], [1.056, 6.641, 5.924], [9.419, 3.9, 15.082], [0.004, 9.803, 10.196], [6.683, 2.744, 14.998], [3.296, 7.754, 7.903], [2.926, 1.389, 6.778], [8.011, 1.134, 7.039], [7.053, 8.467, 12.543], [4.197, 2.781, 11.479], [10.473, 7.84, 5.742], [5.292, 7.533, 6.006], [9.605, 1.288, 7.011], [10.063, 10.273, 6.629], [5.344, 0.428, 9.71], [0.107, 3.94, 6.291], [7.954, 8.522, 6.152], [10.096, 2.412, 5.902], [7.102, 8.419, 10.919], [-0.074, 3.692, 18.7], [8.465, 8.636, 20.031], [1.621, 3.669, 22.721], [8.341, 0.168, 24.103], [6.893, 2.076, 18.566], [4.34, 7.174, 22.527], [3.094, 0.17, 24.112], [5.755, 1.92, 23.002], [5.574, 8.684, 20.918], [1.202, 9.083, 18.972], [3.316, 2.987, 17.138], [9.592, 3.672, 22.516], [0.376, 2.109, 20.833], [9.591, 0.171, 22.52], [4.39, 1.924, 24.479], [8.399, 2.818, 17.158], [4.34, 0.174, 22.524], [0.508, 5.42, 23.002], [6.281, 7.207, 15.493], [8.643, 8.428, 14.632], [5.592, 2.256, 20.635], [9.589, 7.172, 22.517], [1.62, 7.172, 22.722], [8.319, 2.237, 20.072], [9.638, 1.923, 24.477], [7.198, 8.921, 24.526], [7.198, 5.416, 24.531], [9.711, 7.128, 20.443], [5.755, 8.92, 23.004], [3.472, 7.326, 14.62], [7.081, 0.891, 16.671], [1.948, 1.921, 24.538], [2.305, 6.391, 17.959], [8.813, 0.081, 20.38], [2.9, 2.782, 19.285], [1.949, 8.921, 24.537], [0.419, 8.859, 20.87], [3.093, 7.17, 24.114], [6.87, 0.17, 22.711], [4.34, 3.678, 22.527], [1.62, 0.17, 22.724], [2.945, 8.092, 19.447], [0.507, 1.92, 23.006], [2.174, 0.252, 18.5], [4.436, 3.819, 20.355], [8.292, 5.458, 20.047], [9.639, 8.917, 24.477], [8.344, 7.167, 24.103], [9.554, 3.767, 20.505], [7.197, 1.918, 24.526], [9.797, 4.519, 16.989], [4.643, 7.119, 20.276], [0.506, 8.92, 23.005], [3.396, 8.82, 16.1], [6.87, 3.67, 22.712], [7.912, 3.571, 12.884], [5.478, 5.405, 20.987], [8.185, 5.62, 17.521], [6.867, 7.168, 22.719], [3.093, 3.67, 24.113], [9.639, 5.418, 24.474], [8.343, 3.668, 24.102], [0.246, 5.393, 20.959], [6.261, 4.122, 18.809], [4.39, 5.421, 24.488], [0.878, 5.618, 16.68], [1.947, 5.421, 24.533], [1.051, 1.861, 18.902], [4.058, 7.162, 17.134], [3.367, 5.468, 19.43], [4.392, 8.923, 24.483], [5.753, 5.418, 23.01], [3.462, 4.866, 16.68], [5.108, 0.843, 15.608], [1.39, 2.459, 16.949], [10.156, 0.18, 18.909], [4.626, 6.053, 15.497], [4.379, 0.112, 19.804], [3.784, 2.38, 15.331], [0.408, 7.144, 18.835], [1.673, 8.432, 17.003], [7.127, 0.225, 19.272], [7.44, 7.026, 13.932], [8.967, 1.196, 14.85], [8.701, 8.05, 10.596], [8.46, 0.315, 11.709], [0.893, 7.421, 13.702], [5.009, 1.986, 17.646], [1.372, 1.559, 14.322], [7.457, 8.734, 17.436], [9.047, 5.857, 13.399], [8.178, 10.193, 13.631]]}, "run_times": ["melt and quench of 2 cells with the learned potential PET-MAD, 64 runs (164 atoms): 1,951 to 5,797 s each on 4 vCPUs (AMD EPYC, Intel Xeon).", "r²SCAN relaxation, 128 runs (164 atoms): 260 to 1,866 s each on 16 vCPUs (AMD EPYC, Intel Xeon).", "HSE06 single point, 4 runs (164 atoms): 632 to 1,075 s each on 16 vCPUs (AMD EPYC, Intel Xeon)."]}